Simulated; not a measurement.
{"formula": "AgScSnS3", "space_group": "Pnma", "property": "Mössbauer parameters", "of": {"nucleus": "119Sn"}, "method": {"name": "r²SCAN", "program": "dft", "known_error": "In our tests its isomer shifts missed 27 measured ones by 0.12 mm/s on average, and its splittings were typically a quarter off, and too large for tin(II)."}, "notes": ["The parameters are for atoms at rest. Velocities are for the γ ray of 23.87 keV. The splitting has the sign of eQVzz, for the excited level's tabulated quadrupole moment Q of −132 mb (Stone, IAEA, INDC(NDS)-0833, 2021).", "The isomer shift is against CaSnO₃ or SnO₂, from the density at the nucleus by a straight line that is fitted to the measured shifts of 27 sites. How well it ranks similar crystals hasn't been tested.", "Spin–orbit coupling is left out, which can move the gradients at and beside Sn. In our tests it moved some heavy elements' by next to nothing, and Bi's in Bi₂Se₃ by over half.", "The remaining notes are on the crystal's structure and ground state.", "r²SCAN puts Cu's and Ag's filled d levels too high, so such a compound's gap is typically 0.6 to 1.1 eV too narrow, and can close."], "structure": {"cell": {"a": 11.81, "b": 3.71, "c": 12.236}, "sites": [["Ag", "4c", 0.1932, 0.25, 0.1048], ["Sc", "4c", 0.4838, 0.25, 0.8599], ["Sn", "4c", 0.3342, 0.25, 0.4107], ["S", "4c", 0.0131, 0.25, 0.207], ["S", "4c", 0.2643, 0.25, 0.7991], ["S", "4c", 0.3953, 0.25, 0.052]], "relaxed_in": "r²SCAN", "starting_structure": "a calculated one from the Open Quantum Materials Database"}, "values": {"sites": {"Sn": {"isomer_shift_mm_per_s": 2.75, "quadrupole_splitting_mm_per_s": 1.34, "Vzz_1e21_V_per_m2": -16.0, "asymmetry": 0.3, "Vzz_axis": "at 63° to its shortest bond (to S)"}}}, "ground_state": {"method": "r²SCAN", "program": "dft", "energy_above_hull_meV_per_atom": 70, "magnetic_order": "none"}, "notes_on_the_results": {"notes": ["By Löwdin's projections, Sn's valence shell holds 1.68 s and 1.99 p electrons, of which the p orbital along the axis of Vzz holds 0.85 electrons, and the two across it 0.57 each on average. These counts move charge from anions to cations, so they compare only between sites with like neighbours, and to about 0.03 electron. In our tests such counts followed large changes of a gradient, but not always those of about 10%. In a few test crystals an s electron was worth about +3.6 mm/s of shift, and a p electron −0.4."]}, "run_times": {"this_property": ["r²SCAN single point with electric field gradients (24 atoms, 90 k-points): 12 s on 16 vCPUs (Intel Xeon).", "r²SCAN single point (24 atoms, 90 k-points): 27 s on 16 vCPUs (Intel Xeon).", "Together these used 10 vCPU-minutes."]}}